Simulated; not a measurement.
{"formula": "Mn2Au", "space_group": "I4/mmm", "property": "magnetocrystalline anisotropy and orbital moments", "method": {"name": "r²SCAN with spin–orbit coupling, in the projected form, by second variation, summed by tetrahedra", "program": "dft", "known_error": "On 20 ferromagnetic metals in our tests, given their measured structures and orders, it had the measured easy direction for 16 and the anisotropy constant within a factor of two for 10, but another order can reverse its sign. r²SCAN has no unique form for spins that can tilt. On 60 random magnets with small cells, in the DFT code but with smearing, older PAW data and coarser k-meshes, the spin–orbit part in its multicollinear form, which we trust less, differed from the projected form's by a median of 21%, and had the other sign for 6. In the projected form, second variation came within 10% of self-consistent runs for 56 of the 58 of those that had both."}, "notes": ["These values belong to the calculated collinear order, which may well not be the real one, and another order would have others.", "With so heavy an element, second variation can be a third off a self-consistent result.", "The anisotropy is for 0 K, and includes the dipolar energy. We haven't tested the orbital moments against measurements.", "The remaining notes are on the crystal's structure and ground state.", "r²SCAN can give a metal moments that are too large, or that the real one lacks, and can choose the wrong order.", "r²SCAN's large moments on Mn made several metals' volumes over 5% too large in our tests."], "values": {"anisotropy_constant_MJ_per_m3": -9.58, "anisotropy_energy_meV_per_magnetic_atom": -1.4, "easy_plane_at_right_angles_to": "c", "direction_is_clear_of_the_k_point_error": true, "orbital_moments_μB": {"spins along c": {"Mn": 0.007}, "spins along a": {"Mn": -0.004}}}, "structure": {"cell": {"a": 3.324, "c": 8.479}, "sites": [["Mn", "4e", 0, 0, 0.3316], ["Au", "2a", 0, 0, 0]], "relaxed_in": "r²SCAN", "starting_structure": "a measured one from the Crystallography Open Database"}, "measured": ["The measured direction of the moments is in the basal plane, at 295 K, by neutron diffraction, on a single crystal (Gebre et al., arXiv:2404.15525, 2024).", "A measured direction is that of the real order, which may not be the calculated one, and can change with temperature."], "ground_state": {"method": "r²SCAN", "program": "dft", "energy_above_hull_meV_per_atom": 0, "magnetic_order": "antiferromagnetic"}, "notes_on_the_results": {"notes": ["In the calculated order, spins are opposed in all of the Mn–Mn pairs at 2.73 Å and in all at 2.86 Å. The real crystal's pattern can be another.", "Spin–orbit coupling is added to the collinear state by second variation. In r²SCAN the spin moments within atomic spheres are Mn ±3.99 μB.", "The spins lie in the plane at right angles to c. Along c they cost 1.40 meV per magnetic atom more, so K = −9.58 MJ/m³, to within about 0.34 from the k-points and how they are summed.", "In meV per magnetic atom, the energy along a less that along c is made of −1.33 from spin–orbit coupling in second variation with smearing, +0.00 from removing the smearing and −0.06 from the dipolar fields between the atoms (without a sample's shape). Half the change in each element's spin–orbit energy is Mn +0.09, Au −1.36. That splits what two elements cause together equally between them, and would add up to the first part if second order were exact.", "Orbital moments are means over a site's atoms, projected on orthogonalised (Löwdin) atomic orbitals, in second variation, and positive where parallel to the atom's spin.", "The dipolar part is summed over the spin density of the run without spin–orbit coupling. It leaves out each atom's field on itself, taking an atom to be all the points that lie nearest to it.", "In its projected form, r²SCAN sees the spin density only along the direction that is being tested, so a tilt of the spins away from that direction has no exchange field.", "The finest k-mesh has 23,328 points. The directions' energies are summed on it by tetrahedra, which have no smearing but converge more slowly with the k-mesh. The density, the spin and orbital moments and the elements' shares have a Gaussian smearing of 0.1 eV. The PAW data and the cutoff, of 528 eV, are the defaults of the DFT code."]}, "run_times": {"this_property": ["r²SCAN single point (3 atoms, 864 k-points, spin-polarised): 13 s on 4 vCPUs (Intel Xeon).", "NumPy and SciPy, dipolar sum over the spin density: 2 s on 4 vCPUs (Intel Xeon).", "r²SCAN single point with force-theorem magnetic anisotropy, continued from the converged state, 2 runs (3 atoms, 864 k-points, spin-polarised): 90 s (6,912-point k-mesh for the non-self-consistent bands) and 3.4 min (23,328-point k-mesh for the non-self-consistent bands) on 4 vCPUs (Intel Xeon).", "Together these used 21 vCPU-minutes."]}}